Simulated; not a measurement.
{"formula": "K4TiS4", "space_group": "P4_2/nmc", "property": "effective masses", "method": {"name": "r²SCAN+rVV10 without spin–orbit coupling or phonons, as the bare bands' conductivity masses, averaged over each edge's carriers at 300 K", "program": "The DFT code and BoltzTraP2 26.3.1"}, "notes": ["A carrier's mass is the harmonic mean over directions.", "The distance to the next band is the least at one k-point, among the states within 0.1 eV of the edge.", "A density-of-states mass gives the effective density of states at 300 K, and can lie under the conductivity mass where a band isn't parabolic.", "The remaining notes are on the crystal's structure and ground state.", "The gap in r²SCAN+rVV10 is typically 20 to 30% too narrow, by our tests."], "caution": "Some of these results are doubtful; see the notes after them.", "structure": {"origin_choice": 2, "cell": {"a": 8.766, "c": 6.811}, "sites": [["K", "8g", 0.25, 0.028, 0.6006], ["Ti", "2a", 0.75, 0.25, 0.75], ["S", "8g", 0.25, 0.537, 0.061]], "relaxed_in": "r²SCAN+rVV10", "starting_structure": "a calculated one from the Alexandria database"}, "values": {"electron_mass_mₑ": 8.0, "electron_masses_by_direction_mₑ": {"in the ab plane": 7.6, "along c": 9.0}, "electron_density_of_states_mass_mₑ": 6.8, "effective_density_of_conduction_states_at_300_K_per_cm3": 4.5e+20, "conduction_bottom_at": "Γ", "distance_to_the_next_conduction_band_eV": 0.0, "hole_mass_mₑ": 4.9, "hole_masses_by_direction_mₑ": {"in the ab plane": 4.0, "along c": 9.0}, "hole_density_of_states_mass_mₑ": 4.4, "effective_density_of_valence_states_at_300_K_per_cm3": 2.3e+20, "valence_top_at": "Γ", "distance_to_the_next_valence_band_eV": 0.0}, "ground_state": {"method": "r²SCAN+rVV10", "program": "dft", "energy_above_hull_meV_per_atom": 13, "magnetic_order": "none"}, "notes_on_the_results": {"notes": ["The remaining notes are on the crystal's structure and ground state.", "The crystal lies 13 meV per atom above another structure of this formula, one built by analogy with a form of K₄GeS₄, in space group P-43n."], "on_the_method": {"known_error": "We have no test on bands as narrow as its electrons' and holes', whose masses depend strongly on the functional, and whose real carriers often hop as small polarons."}}, "run_times": {"this_property": ["r²SCAN+rVV10 single point with band energies, 5 runs (18 atoms, 16 k-points): from 8 s (bands at 41 k-points) to 44 s (bands at 320 k-points) on 16 vCPUs (Intel Xeon), summing to 2.0 min.", "BoltzTraP2, band interpolation and Boltzmann transport (18 atoms, 14 bands, 129 irreducible k-points): 3 s on 4 vCPUs (AMD EPYC).", "Together these used 32 vCPU-minutes."]}}